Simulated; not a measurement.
{"formula": "Cu2CdGeTe2Se2", "space_group": "C2", "property": "surface energy and band edges", "of": {"face": "(1 1 -1)", "terminations": ["CdTeSe, with Ge at 0.12 Å beneath it as cut", "CuTe, with CuSe at 0.25 Å beneath it as cut"]}, "method": {"name": "r²SCAN+rVV10 on a slab, with HSE06 for the band edges that are marked so", "program": "dft", "known_error": "In our tests on ten faces, ionisation energies were on average 0.4 eV off in HSE06 and 0.8 in r²SCAN, and up to 1.1 and 1.7 too low (MgO), and seven faces' affinities 0.3 and 0.4 eV off on average, and up to 0.9 and 1.2; the surface energy is untested."}, "notes": ["The band edges given are the crystal's own.", "The surface stress is rough: in our test on one face of a metal, it went from 0.8 to 1.9 N/m with the mesh and the thickness.", "The cut breaks 2.1 Cd–Se (2.66 Å), 2.1 Cu–Se (2.41 Å), 2.1 Cu–Te (2.56 Å) and 2.1 Ge–Te (2.61 Å) bonds per nm², for the two new faces together.", "The slab's two sides differ, so its energy and stress are their means, and any pair of numbers is in the order of the terminations.", "The slab is bare and stoichiometric. A learned potential (PET-OMat) chose its cut and starting positions, from which r²SCAN+rVV10 relaxed it, with its middle held. A reconstruction may have been missed.", "The remaining notes are on the crystal's structure and ground state.", "The ground state's two gaps alone don't show whether spin–orbit coupling has inverted the bands.", "r²SCAN+rVV10 puts Cu's and Ag's filled d levels too high, so such a compound's gap is typically 0.6 to 1.1 eV too narrow, and can close."], "caution": "Some of these results are doubtful; see the notes after them.", "values": {"mean_surface_energy_J_per_m2": 0.56, "ionisation_energy_eV": [5.28, 5.28], "electron_affinity_eV": [5.09, 5.1], "ionisation_energy_hse06_eV": [5.6, 5.65], "electron_affinity_hse06_eV": [4.82, 4.86], "work_function_eV": [5.33, 5.34], "mean_tensile_surface_stress_averaged_over_directions_N_per_m": 0.6, "outer_atoms_move_out_from_slab_middle_A": [{"Cd": -0.57, "Te": 0.15, "Se": 0.04}, {"Cu": -0.58, "Te": 0.31}]}, "structure": {"cell": {"a": 12.835, "b": 5.953, "c": 5.943, "beta": 116.65}, "sites": [["Cu", "4c", 0.2498, 0, 0.2764], ["Cd", "2a", 0, 0.4912, 0], ["Ge", "2b", 0, 0.0285, 0.5], ["Te", "4c", 0.1401, 0.7749, 0.8708], ["Se", "4c", 0.1336, 0.2421, 0.3976]], "relaxed_in": "r²SCAN+rVV10", "starting_structure": "a calculated one from the Open Quantum Materials Database", "slab": {"atoms": 40, "thickness_A": 21.0, "surface_cell": {"a": 7.07, "b": 7.15, "gamma": 107.5}}}, "ground_state": {"method": "r²SCAN+rVV10", "program": "dft", "energy_above_hull_meV_per_atom": 21, "magnetic_order": "none"}, "notes_on_the_results": {"notes": ["The slab has no gap, because its faces have states of their own or charge passes between them. Moments or a larger reconstruction could open a gap and lower the energy.", "HSE06 was run on a mesh that is coarse for a slab with no gap, so its band edges are less sure.", "The values leave out spin–orbit coupling, which takes the crystal's gap from 0.18 to 0.11 eV, and can move both band edges. If it inverts the bands, the real face may have states that cross the gap.", "Another cut of this face gives 0.57 J/m², as the mean of its two sides."]}, "run_times": {"this_property": ["The learned potential PET-OMat, first guess at the structure, which DFT may not use (8 atoms): 9 s on 4 vCPUs (AMD EPYC).", "The learned potential PET-OMat, screening and relaxations of candidate slabs, 3 runs (at most 128 atoms): from 45 s (1 face) to 4.8 min (15 faces) on 16 vCPUs, summing to 6.5 min.", "r²SCAN+rVV10 relaxation in a fixed cell, 10 runs (cell with vacuum): from 29 s (24 atoms, 16 k-points, 4 steps) to 3.2 min (40 atoms, 36 k-points, 5 steps) on 16 vCPUs (AMD EPYC), summing to 15 min.", "r²SCAN+rVV10 single point, 17 runs: from 14 s (24 atoms, 9 k-points, cell with vacuum) to 2.8 min (40 atoms, 64 k-points, cell with vacuum) on 16 vCPUs (AMD EPYC), summing to 20 min.", "r²SCAN+rVV10 single point, 3 runs: from 32 s (8 atoms, 128 k-points) to 37 s (8 atoms, 150 k-points) on 4 vCPUs (AMD EPYC), summing to 1.7 min.", "r²SCAN+rVV10 single point with band energies, 2 runs (cell with vacuum): 66 s (32 atoms, 25 k-points, bands at 28 k-points) and 3.7 min (64 atoms, 15 k-points, bands at 18 k-points) on 16 vCPUs (AMD EPYC).", "r²SCAN+rVV10 single point with band energies, 2 runs (8 atoms, bands at 1 k-point): 12 s (75 k-points) and 15 s (5×5×5 k-mesh) on 4 vCPUs (AMD EPYC).", "HSE06 single point with band energies, 2 runs (8 atoms, 75 k-points): 38 s (bands at 1 k-point) and 41 s (bands at 5 k-points) on 16 vCPUs (AMD EPYC).", "HSE06 single point (8 atoms, 75 k-points): 91 s on 16 vCPUs (Intel Xeon).", "HSE06 single point, 4 runs (cell with vacuum): from 67 s (24 atoms, 9 k-points) to 6.7 min (48 atoms, 6 k-points) on 16 vCPUs (AMD EPYC), summing to 11 min.", "Together these used 16 vCPU-hours.", "These runs were for 4 cuts of its faces together."]}}